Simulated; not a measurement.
{"formula": "VBO3", "space_group": "R-3c", "property": "relaxed structure and ground state", "method": {"name": "rev-vdW-DF2", "program": "VASP 6.6.1", "in_general": "The crystal is relaxed with density functional theory in VASP, a plane-wave PAW code, using rev-vdW-DF2, a nonlocal van der Waals functional, with spin. DFT starts from a learned potential's guess (PET-MAD or PET-OMat) where that lies near the starting structure, and from the starting structure too where the guess goes far. A few collinear magnetic orders are tried wherever a moment survives, and the relaxation keeps the starting symmetry unless such an order lowers it. All this is at 0 K, for perfectly ordered crystals, without zero-point energy, spin–orbit coupling or a Hubbard U. VASP gives the energies, forces and stresses, and our own optimiser moves the atoms and the cell, with the stress corrected for the finite cutoff.", "caveats": ["This functional's exchange is a GGA's, which makes a magnetic insulator's gap far too narrow, or closes it. In our test rev-vdW-DF2 gave NiCl₂ 1.0 eV, where HSE06 gave 4.2.", "The ground state's runs didn't search the filling of the open d or f shell, so a state of lower energy, perhaps with a gap, may have been missed."]}, "notes": ["This functional's exchange is a GGA's, which makes a magnetic insulator's gap far too narrow, or closes it. In our test rev-vdW-DF2 gave NiCl₂ 1.0 eV, where HSE06 gave 4.2."], "values": {"volume_Å3_per_atom": 8.93, "density_g_per_cm3": 4.08, "formation_energy_eV_per_atom": -2.462, "band_gap_eV": 0.0, "magnetic_order": "ferromagnetic", "net_spin_moment_μB_per_formula_unit": 2.0, "largest_atomic_spin_moment_μB": 1.58}, "structure": {"cell": {"a": 4.623, "c": 14.476}, "sites": [["V", "6b", 0, 0, 0], ["B", "6a", 0, 0, 0.25], ["O", "18e", 0.2999, 0, 0.25]], "relaxed_in": "rev-vdW-DF2", "starting_structure": "a measured one from the Crystallography Open Database", "before_relaxation": {"space_group": "R-3c", "cell": {"a": 4.62, "c": 14.509}, "sites": [["V", "6b", 0, 0, 0], ["B", "6a", 0, 0, 0.25], ["O", "18e", 0.3003, 0, 0.25]]}}, "measured": ["Measured at an unlisted temperature: a = 4.620 Å and c = 14.509 Å (Huppertz and Haberer, Zeitschrift für Naturforschung B 63, 713, 2008; COD 7209472). That crystal was made under high pressure. The relaxed volume is 0.1% smaller. In the measured cell, the relaxed fractional coordinates put every atom within 0.01 Å of its measured place."], "notes_on_the_results": {"notes": ["Relaxed VBO₃: space group R-3c, 10 atoms in the primitive cell, 8.93 Å³ per atom, 4.08 g/cm³", "Neighbours: V has 6 O at 2.02 Å [VO₆ octahedron]. B has 3 O at 1.39 Å. O has 1 B at 1.39 Å and 2 V at 2.02 Å. The shortest V–V distance is 3.60 Å.", "Formation energy: −2.462 eV per atom, from bcc V (space group Im-3m), α-rhombohedral B (space group R-3m) and O₂ molecules.", "Magnetism: ferromagnetic, with a net moment of 2.00 μB per formula unit (μ₀M = 0.522 T). The moments within atomic spheres, whose radii are about 0.4 of each atom's shortest bond and so grow with it, are V 1.58 μB.", "This is the lowest state found from eight collinear starts. On the structure relaxed from parallel spins, rougher runs with fewer k-points give the states these energies in meV per V, by the share of V–V pairs that are opposed: parallel, 0; 1/6 at 3.60 Å and 1/3 at 4.62 Å, +23; 1/3 at 3.60 Å and 2/3 at 4.62 Å, +46; half at 3.60 Å and 2/3 at 4.62 Å, +58; all at 3.60 Å and none at 4.62 Å, +113. With each relaxed and with the full k-points, the best other state of short period lies 44 meV per V higher. An order that turns over less often, as with two layers up and two down, or unevenly, as with one spin in four, lies closer to parallel spins, at +22 meV per V with the full k-points, but isn't counted as the best other state. The list leaves out further states, from +62 up.", "The V ions lie on a symmetry axis with their d level partly filled, and no run started from a Jahn–Teller distortion that alternates from ion to ion. So rev-vdW-DF2 could have missed a gap that needs such a distortion, or an order of the orbitals or charges.", "Band gap (rev-vdW-DF2): none, so it is a metal. The density of states at the Fermi level, averaged over about 0.1 eV, is 0.38 per eV per atom. Its spin polarisation is 100%, in favour of the majority spin. It is a half-metal: the minority spin has a gap of 3.94 eV, with the Fermi level 2.76 eV above the gap's lower edge."]}, "run_times": {"this_calculation": ["The learned potential PET-OMat, first guess at the structure, which DFT may not use (10 atoms): 8 s on 4 vCPUs (AMD EPYC).", "VASP, rev-vdW-DF2 single point, 8 runs (10 atoms): from 32 s (196 k-points, light settings) to 3.2 min (864 k-points, spin-polarised) on 16 vCPUs, summing to 11 min.", "VASP, rev-vdW-DF2 single point, 7 runs (spin-polarised): from 1.8 min (20 atoms, 98 k-points, light settings) to 35 min (40 atoms, 216 k-points) on 32 vCPUs, summing to 57 min.", "The learned potential PET-OMat, finite-difference Hessian to precondition DFT's relaxation, 4 runs: from 8 s (10 atoms) to 12 s (20 atoms) on 4 vCPUs, summing to 39 s.", "VASP, rev-vdW-DF2 relaxation (10 atoms, 245 k-points, spin-polarised, 4 steps): 3.9 min on 16 vCPUs (AMD EPYC).", "VASP, rev-vdW-DF2 relaxation, 3 runs (spin-polarised): from 8.5 min (20 atoms, 120 k-points, 3 steps) to 30 min (40 atoms, 72 k-points, 4 steps) on 32 vCPUs, summing to 51 min.", "VASP, rev-vdW-DF2 single point with band energies (10 atoms, 864 k-points, bands at 174 k-points, spin-polarised): 5.8 min on 16 vCPUs (Intel Xeon).", "Together these used 63 vCPU-hours."]}}